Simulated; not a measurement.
{"formula": "Sc4RuAl3", "space_group": "P4/mmm", "property": "optical response and colour of a metal", "method": {"name": "r²SCAN", "program": "dft", "known_error": "In our tests on 21 metals, its reflectance near 633 nm missed the measured one by 4 percentage points in the median, but by 19 to 28 in copper, TiN and AuAl₂, and in an earlier test by 38 in VN."}, "notes": ["The spectrum is that of independent particles, without local fields or spin–orbit coupling. The free electrons' damping isn't calculated, but taken as 0.1 eV. The transitions between bands are smeared by 0.1 eV, and their lifetimes, which would smooth peaks and dips, are left out.", "A reflectance is a flat surface's at normal incidence, and the colour is that of its mirror reflection in daylight. They and ε are means over polarisations. The film is free-standing and has that mean ε, and the sunlight is AM1.5G. The sphere is far smaller than the wavelength, and a value for a range is a mean over photon energy.", "The lowest plasmon is taken as the first energy at which ε₁ rises through zero with an ε₂ under 2, or under 5 if that zero is sharp. The strongest peak of energy loss can lie far higher. Over 8 eV ε₁ often grazes zero, so the plasmon can be many eV wide, and another zero could have counted. Its energy hasn't been tested against measurement."], "values": {"unscreened_plasma_energy_of_free_electrons_eV": 3.11, "least_unscreened_plasma_energy_over_polarisations_eV": 2.99, "polarisation_of_plasmon_and_onset": "none, as they are those of the mean ε", "lowest_plasmon_eV": 14.23, "interband_onset_eV": null, "reflectance_percent": {"450 nm": 51, "550 nm": 56, "633 nm": 58, "650 nm": 58}, "permittivity_at_633_nm": {"ε1": 2.2, "ε2": 28}, "interband_ε2": {"0.5 eV": 18, "0.75 eV": 13, "1 eV": 19, "1.25 eV": 24, "1.5 eV": 32, "2 eV": 27, "3 eV": 18, "5 eV": 7.9}, "colour_CIELAB": {"L*": 80, "a*": 1, "b*": 4, "C*": 4}, "sunlight_absorbed_by_an_opaque_piece_percent": 46, "daylight_through_a_10_nm_film_percent": 19, "width_of_hyperbolic_range_eV": 0.0, "absorption_of_a_small_sphere_in_water_um2_per_um3": {"400 to 700 nm": 12, "700 to 1350 nm": 3.2}, "mean_interband_ε2_from_800_to_2500_nm": 20}, "structure": {"cell": {"a": 3.308, "c": 13.53}, "sites": [["Sc", "2g", 0, 0, 0.1103], ["Sc", "2g", 0, 0, 0.3692], ["Ru", "1c", 0.5, 0.5, 0], ["Al", "1d", 0.5, 0.5, 0.5], ["Al", "2h", 0.5, 0.5, 0.2389]], "relaxed_in": "r²SCAN", "starting_structure": "a calculated one from the Alexandria database"}, "ground_state": {"method": "r²SCAN", "program": "dft", "energy_above_hull_meV_per_atom": 2, "magnetic_order": "none"}, "notes_on_the_results": {"notes": ["The free electrons' plasma energy is 3.11 eV (3.2 across c and 3.0 along c). The mean ε₁ first rises through zero at 0.64 eV, but with an ε₂ of 15 that is too damped to count as a plasmon. The lowest zero that is sharp, or has little loss, is the plasmon at 14.23 eV.", "Up to 8 eV, the mean ε₂ of the transitions between bands has a local peak of 34 at 1.6 eV. It is already over 1 at 0.3 eV, the lowest energy that is looked at, so no onset is given. A clear window, in which it stays under 1 just above the plasmon, is looked for only where the plasmon lies under 5 eV.", "The absorption of a small sphere of it in water has no strong, clear peak between 0.5 and 5 eV, but rises to 67 μm² per μm³ by 5 eV. The sphere's plasmon needs ε₁ near −3.5 and a small ε₂.", "From 2.13 eV to 2.54 eV, ε₁ is negative for one polarisation and positive for another, and that is the widest of several such stretches. But to count as hyperbolic it has to be larger in size than ε₂ in both, and no such range is 0.05 eV wide. Within that stretch it comes nearest at 2.24 eV, where ε is −1.4 + 23i across c and 1.0 + 21i along c."]}, "run_times": {"this_property": ["r²SCAN single point with independent-particle optics (8 atoms, 392 k-points, 69 empty bands, k·p interpolation between the k-points): 17 min on 4 vCPUs (AMD EPYC)."]}}